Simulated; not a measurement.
{"formula": "ScAl7N8", "space_group": "Cm", "property": "a dopant's or impurity's charge states, levels and formation energy", "of": {"defect": "Ti on Al's site", "site": ["Al", "2a", 0.5068, 0, 0.0055]}, "series": ["Guests on Al's site in ScAl7N8 (Cm)", "Ti on Al's site in different crystals"], "results": {"r²SCAN": {"method": {"name": "r²SCAN supercell at one k-point, searched from several starting structures in PBEsol, corrected for its size, and set against HSE06's band edges, with the energies of the states that are stable or nearly so from a larger supercell of 128 atoms", "program": "VASP 6.6.1 for the supercells and the alignment of the band edges, and our DFT code for the host's permittivities, gap in HSE06 and competing phases, with our own scripts for the search, the relaxations and the size correction", "known_error": "As it's run here, against 45 measured levels of 3d metals on a site (19 in Si or Ge), this method was 0.21 eV off on average, or 17% of the gap (101% at worst), and mostly too high, where guessing mid-gap is 24% off. Any that it didn't find in the gap (8) count as at its edge. That missed our pass mark, since it often mistook the change from one guest to another. As it's run here, 30 levels of 3d metals were 0.19 eV from measured ones on average, or 22% of their mean depth, and mostly too high. Any that it didn't find in the gap (1) count as at its edge. The tests of the method as it's run here weren't blind: the calculation, and our rules for which values count, were refined after results on those cases had been seen, though nothing was fitted to them. With earlier builds and no larger supercell, a blind test passed our mark on 28 levels of Ti to Cu, nearly all in tetrahedral semiconductors, whose depths were 0.18 eV from measured ones on average (21% of the mean depth), though both in gaps of over 3.5 eV were 0.8 eV too high. Formation energies were checked only for 8 interstitial 3d metals in Si, and were 0.43 eV (16%) from measured ones on average, and mostly too low.", "formation_energies": "They are VASP's, all lowered by 0.13 eV, which is our DFT code's difference from it on single points at a charge of +1, each with its own elements. That is because VASP's PAW files here are lighter."}, "values": {"host_band_gap_in_HSE06_eV": 5.35, "stable_charges": [1, 0, -1], "transition_levels": [{"charges": "+1/0", "above_valence_band_eV": 3.76, "below_conduction_band_eV": 1.58}, {"charges": "0/-1", "above_valence_band_eV": 4.72, "below_conduction_band_eV": 0.63}], "formation_energy_with_fermi_level_at_valence_band_top_eV": {"+1": -2.04, "0": 1.72, "-1": 6.44, "-2": 11.96, "-3": 17.64}, "formation_energy_with_fermi_level_in_mid_gap_eV": 0.63, "growth_for_these_energies": {"favours_the_defect": "most", "chemical_potentials_from_elements_at_0_K_eV": {"Ti": -1.01, "Al": -0.31}, "in_equilibrium_with": ["the phases into which the crystal would decompose, in its place", "solid AlN from the Materials Project", "solid Sc₅TiN₆ from Alexandria", "solid ScN from the Materials Project"]}, "unpaired_electrons": {"+1": 0, "0": 1, "-1": 2}, "capture_of_a_carrier": {"charge_before": 0, "captures": "hole", "zero_phonon_line_eV": 3.76, "relaxation_energy_eV": 0.8, "mean_phonon_energy_meV": 80, "huang_rhys_factor": 10.1, "classical_barrier_to_nonradiative_capture_eV": 2.73, "emission_peak_if_radiative_eV": 2.96, "emission_width_at_300_K_eV": 0.62}}, "bader_charges": {"method": "Bader's partition of r²SCAN's density in our DFT code, on VASP's structures and spins, in units of e. They are usually much smaller than formal charges.", "by_the_cell's_charge": {"+1": {"guest": 2.06, "atom_that_it_replaces": 2.5, "nearest_neighbours": [{"element": "N", "count": 4, "mean_charge": -2.14, "in_the_perfect_crystal": -2.42}]}, "0": {"guest": 1.79, "atom_that_it_replaces": 2.5, "nearest_neighbours": [{"element": "N", "count": 4, "mean_charge": -2.24, "in_the_perfect_crystal": -2.42}]}, "−1": {"guest": 1.49, "atom_that_it_replaces": 2.5, "nearest_neighbours": [{"element": "N", "count": 4, "mean_charge": -2.29, "in_the_perfect_crystal": -2.42}]}}}, "second_code": {"method": "Our DFT code repeated the stable states in r²SCAN as single points on VASP's structures and spins, with its own PAW files and its own energies of the elements. It then searched each for a lower electronic state, with the spin free and the atoms held. The structures, the band edges, any change in a larger supercell and any hydrogen-like estimate are taken from the first calculation, so those aren't checked.", "levels_above_valence_band": {"(+1/0)": {"VASP_eV": 3.76, "dft_eV": 3.77, "difference_as_percent_of_the_gap": 0.0}, "(0/−1)": {"VASP_eV": 4.72, "dft_eV": 4.73, "difference_as_percent_of_the_gap": 0.3}}, "formation_energy_from_the_elements_in_mid_gap": {"VASP_eV": 0.06, "dft_eV": -0.07}, "search_by_charge": {"+1": "It found no state more than 0.05 eV lower.", "0": "It found no state more than 0.05 eV lower.", "−1": "It found no state more than 0.05 eV lower."}}, "g0w0": {"method": "Our DFT code ran G₀W₀ from r²SCAN, without spin–orbit coupling, on the host's own cell, with a k-mesh of 3×3×3, and on the defect's closed shells, with the supercell's 64 sites and one k-point. A closed shell's quasiparticle gives the level with the atoms held, and our own code corrects that for the cell's size, taking its charge as a point. VASP's energy of the relaxation that follows is added where an electron leaves, and subtracted where one arrives. A level that takes several electrons at once is the mean of its steps. These levels weren't converged in the cell's size or checked against measurements, and a d or f level can depend strongly on the functional from which G₀W₀ starts.", "host's_gap_eV": 5.98, "levels": {"(+1/0)": {"r²SCAN's_level_as_percent_of_HSE06's_gap": 70, "G₀W₀'s_level_above_its_valence_band_eV": 3.9, "as_percent_of_its_gap": 65, "steps": [{"from_charge": 1, "to_charge": 0, "G₀W₀'s_level_with_the_atoms_held_eV": 4.63, "r²SCAN's_relaxation_energy_eV": 0.72, "change_in_a_larger_supercell_eV": -0.01}]}}}}, "HSE06": {"method": {"name": "HSE06 supercell at one k-point, with the atoms relaxed from where r²SCAN left them after a search in PBEsol, and corrected for its size, with r²SCAN's changes of energy in a larger supercell of 128 atoms", "program": "Our DFT code, after the semilocal runs in VASP 6.6.1, with our own scripts for the search, the relaxations and the size correction", "known_error": "As it's run here, against 45 measured levels of 3d metals on a site (19 in Si or Ge), this method was 0.18 eV off on average, or 16% of the gap (101% at worst), where guessing mid-gap is 24% off. Any that it didn't find in the gap (7) count as at its edge. That missed our pass mark, since it often mistook the change from one guest to another. As it's run here, 30 levels of 3d metals were 0.18 eV from measured ones on average, or 21% of their mean depth. Any that it didn't find in the gap (5) count as at its edge. The tests of the method as it's run here weren't blind: the calculation, and our rules for which values count, were refined after results on those cases had been seen, though nothing was fitted to them."}, "values": {"host_band_gap_eV": 5.35, "stable_charges": [1, 0, -1], "transition_levels": [{"charges": "+1/0", "above_valence_band_eV": 3.47, "below_conduction_band_eV": 1.87}, {"charges": "0/-1", "above_valence_band_eV": 4.72, "below_conduction_band_eV": 0.63}], "capture_of_a_carrier": {"charge_before": 0, "captures": "hole", "zero_phonon_line_eV": 3.47, "relaxation_energy_eV": 0.82, "mean_phonon_energy_meV": 81, "huang_rhys_factor": 10.1, "classical_barrier_to_nonradiative_capture_eV": 2.15, "emission_peak_if_radiative_eV": 2.66, "emission_width_at_300_K_eV": 0.63}}}, "DD-RSH-CAM": {"method": {"name": "DD-RSH-CAM supercell at one k-point, with the atoms relaxed from where r²SCAN left them after a search in PBEsol, and corrected for its size, with r²SCAN's changes of energy in a larger supercell of 128 atoms", "program": "Our DFT code, after the semilocal runs in VASP 6.6.1, with our own scripts for the search, the relaxations and the size correction", "known_error": "As it's run here, against 42 measured levels of 3d metals on a site (19 in Si or Ge), this method was 0.23 eV off on average, or 19% of the gap (89% at worst), where guessing mid-gap is 24% off. Any that it didn't find in the gap (7) count as at its edge. That missed our pass mark, since it often mistook the change from one guest to another. It gave no value for 3 more. As it's run here, 27 levels of 3d metals were 0.44 eV from measured ones on average, or 51% of their mean depth. We count that as a miss. Any that it didn't find in the gap (7) count as at its edge. It gave no value for 3 more, which may be the harder ones. The tests of the method as it's run here weren't blind: the calculation, and our rules for which values count, were refined after results on those cases had been seen, though nothing was fitted to them."}, "values": {"host_band_gap_eV": 6.0, "stable_charges": [1, 0, -1], "transition_levels": [{"charges": "+1/0", "above_valence_band_eV": 3.77, "below_conduction_band_eV": 2.23}, {"charges": "0/-1", "above_valence_band_eV": 5.33, "below_conduction_band_eV": 0.67}], "capture_of_a_carrier": {"charge_before": 0, "captures": "hole", "zero_phonon_line_eV": 3.77, "relaxation_energy_eV": 0.94, "mean_phonon_energy_meV": 83, "huang_rhys_factor": 11.4, "classical_barrier_to_nonradiative_capture_eV": 2.12, "emission_peak_if_radiative_eV": 2.83, "emission_width_at_300_K_eV": 0.69}}}}, "agreement": "The functionals r²SCAN, HSE06 and DD-RSH-CAM agree that this defect can turn positive (a donor level) or negative (an acceptor level), and that it is stable at a charge of +1, 0 and −1. A level counts here however deep it is, and needn't dope the crystal. Of the levels that can be compared, (+1/0) differs most: r²SCAN, HSE06 and DD-RSH-CAM put it 70%, 65% and 63% of the way up their gaps, and differ by 7% of the gap. These results aren't independent: the hybrids start from r²SCAN's structures and spins, or from each other's, and try no other charge, and r²SCAN takes HSE06's band edges.", "formation_energy_from_the_elements_in_mid_gap": {"about": "The guest comes from its element at 0 K, and any atom that it replaces returns to its own, so no compound limits their chemical potentials. The Fermi level is in the middle of HSE06's gap, and each method has its own lowest charge there. The elements have r²SCAN's structures and magnetic orders in each method, but for weak moments and moves worth under 0.05 eV, and any change that r²SCAN found in a larger supercell is added in each. Unless it's noted otherwise, the r²SCAN and rev-vdW-DF2 values are VASP's, shifted by our DFT code's difference from it on single points in r²SCAN. The HSE06 value comes from the same code and supercells as its levels, with no dispersion forces. The rev-vdW-DF2 value comes from single points in VASP on r²SCAN's structures and spins, at each charge within 0.5 eV of the lowest in r²SCAN. HSE06's and rev-vdW-DF2's formation energies haven't been checked against measurements. HSE06's value rests on elemental Ti, and a hybrid is poorly suited to a metal with partly filled d bands.", "r²SCAN": {"program": "VASP, shifted towards our DFT code", "charge": 1, "energy_eV": -0.07}, "HSE06": {"program": "our DFT code", "charge": 1, "energy_eV": -0.13, "by_charge_with_fermi_level_at_valence_band_top_eV": {"+1": -2.8, "0": 0.67, "−1": 5.39}}, "rev-vdW-DF2": {"program": "VASP, shifted towards our DFT code", "charge": 1, "energy_eV": 0.1}, "agreement": {"on_the_sign": "too near zero to tell", "spread_eV": 0.23, "spread_as_percent_of_the_mean_size": 230}}, "explaining_quantities": {"about": "These are for the first supercell, and the charges that came out stable, except those whose energy is only an estimate. Each functional relaxes from the last one's structure, and stops once it's predicted to gain under 8 meV more (16 in r²SCAN, after its first step), so distances may be a few hundredths of an Å off its own minimum, or still the last one's. One k-point can split bonds that should be equal, by as much as 6% for a soft centre in a narrow gap, and so a splitting of that size doesn't show a real distortion. A guest's move off its site may be false too. Orbitals are Kohn–Sham ones at the supercell's one k-point, which misses the band edges, and count from that functional's own valence-band top with no correction for the cell's charge, so they aren't transition levels. The nearest atoms needn't all be bonded.", "host_band_edges_on_r²SCAN's_structure_with_the_mean_potentials_aligned": {"r²SCAN": {"valence_band_top_eV": 0.0, "conduction_band_bottom_eV": 4.67}, "HSE06": {"valence_band_top_eV": -0.62, "conduction_band_bottom_eV": 4.72}}, "host_static_permittivity_in_r²SCAN_principal_values": [8.4, 8.5, 10.1], "r²SCAN": {"moments_and_shares": "within VASP's atomic spheres", "nearest_atoms_of_the_replaced_atom_Å": {"N": [1.87, 1.87, 1.93, 1.95]}, "by_charge": {"+1": {"nearest_atoms_Å": {"N": [1.9, 1.9, 1.98, 1.98]}, "guest_off_its_site_Å": 0.04, "largest_move_of_a_host_atom_Å": 0.07, "the_cell's_moment_μB": 0, "highest_filled_orbital": {"eV": -0.13, "percent_on_the_guest": 1}, "lowest_empty_orbital": {"eV": 3.5, "percent_on_the_guest": 87}}, "0": {"nearest_atoms_Å": {"N": [1.99, 1.99, 2.0, 2.18]}, "guest_off_its_site_Å": 0.16, "largest_move_of_a_host_atom_Å": 0.16, "the_cell's_moment_μB": 1, "moment_on_the_guest_μB": 0.82, "highest_filled_orbital": {"eV": 3.22, "percent_on_the_guest": 86}, "lowest_empty_orbital": {"eV": 4.06, "percent_on_the_guest": 80}}, "-1": {"nearest_atoms_Å": {"N": [2.01, 2.04, 2.13, 2.18]}, "guest_off_its_site_Å": 0.22, "largest_move_of_a_host_atom_Å": 0.25, "the_cell's_moment_μB": 2, "moment_on_the_guest_μB": 1.17, "highest_filled_orbital": {"eV": 3.44, "percent_on_the_guest": 81}, "lowest_empty_orbital": {"eV": 4.37, "percent_on_the_guest": 80}}}}, "HSE06": {"moments_and_shares": "Hirshfeld's and Voronoi's, in our DFT code", "nearest_atoms_of_the_replaced_atom_Å": {"N": [1.88, 1.88, 1.93, 1.96]}, "by_charge": {"+1": {"nearest_atoms_Å": {"N": [1.88, 1.88, 1.96, 1.97]}, "guest_off_its_site_Å": 0.04, "largest_move_of_a_host_atom_Å": 0.05, "the_cell's_moment_μB": 0, "highest_filled_orbital": {"eV": -0.16, "percent_on_the_guest": 0}, "lowest_empty_orbital": {"eV": 4.72, "percent_on_the_guest": 65}}, "0": {"nearest_atoms_Å": {"N": [1.97, 1.97, 1.99, 2.15]}, "guest_off_its_site_Å": 0.15, "largest_move_of_a_host_atom_Å": 0.14, "the_cell's_moment_μB": 1, "moment_on_the_guest_μB": 0.82, "highest_filled_orbital": {"eV": 2.77, "percent_on_the_guest": 73}, "lowest_empty_orbital": {"eV": 5.29, "percent_on_the_guest": 38}}, "-1": {"nearest_atoms_Å": {"N": [2.01, 2.04, 2.12, 2.18]}, "guest_off_its_site_Å": 0.2, "largest_move_of_a_host_atom_Å": 0.24, "the_cell's_moment_μB": 2, "moment_on_the_guest_μB": 1.26, "highest_filled_orbital": {"eV": 3.6, "percent_on_the_guest": 42}, "lowest_empty_orbital": {"eV": 5.62, "percent_on_the_guest": 46}}}}, "DD-RSH-CAM": {"moments_and_shares": "Hirshfeld's and Voronoi's, in our DFT code", "nearest_atoms_of_the_replaced_atom_Å": {"N": [1.87, 1.87, 1.94, 1.96]}, "by_charge": {"+1": {"nearest_atoms_Å": {"N": [1.88, 1.88, 1.95, 1.96]}, "guest_off_its_site_Å": 0.04, "largest_move_of_a_host_atom_Å": 0.05, "the_cell's_moment_μB": 0, "highest_filled_orbital": {"eV": -0.17, "percent_on_the_guest": 0}, "lowest_empty_orbital": {"eV": 5.83, "percent_on_the_guest": 41}}, "0": {"nearest_atoms_Å": {"N": [1.98, 1.98, 2.0, 2.15]}, "guest_off_its_site_Å": 0.14, "largest_move_of_a_host_atom_Å": 0.15, "the_cell's_moment_μB": 1, "moment_on_the_guest_μB": 0.86, "highest_filled_orbital": {"eV": 2.02, "percent_on_the_guest": 72}, "lowest_empty_orbital": {"eV": 6.29, "percent_on_the_guest": 35}}, "-1": {"nearest_atoms_Å": {"N": [2.01, 2.05, 2.13, 2.19]}, "guest_off_its_site_Å": 0.19, "largest_move_of_a_host_atom_Å": 0.24, "the_cell's_moment_μB": 2, "moment_on_the_guest_μB": 1.32, "highest_filled_orbital": {"eV": 3.78, "percent_on_the_guest": 43}, "lowest_empty_orbital": {"eV": 6.72, "percent_on_the_guest": 32}}}}}, "structure": {"host": {"relaxed_in": "r²SCAN", "relaxed_by": "our DFT code", "cell": {"a": 10.037, "b": 6.322, "c": 7.426, "beta": 132.42}, "sites": [["Sc", "2a", 0, 0, 0], ["Al", "2a", 0.0914, 0, 0.6677], ["Al", "2a", 0.5068, 0, 0.0055], ["Al", "2a", 0.5827, 0, 0.6645], ["Al", "4b", 0.2545, 0.253, 0.5017], ["Al", "4b", 0.3413, 0.2476, 0.1728], ["N", "2a", 0.2063, 0, 1.0004], ["N", "2a", 0.2828, 0, 0.6684], ["N", "2a", 0.7005, 0, 0.0034], ["N", "2a", 0.7621, 0, 0.6476], ["N", "4b", 0.0329, 0.2643, 0.1804], ["N", "4b", 0.4455, 0.2523, 0.5034]], "starting_structure": "an ordered model of a disordered alloy, made by putting other elements into a structure from the Materials Project or the Crystallography Open Database and relaxing it with the learned potential PET-OMat"}, "defect_in_r²SCAN": {"supercell_vectors_Å": [[-5.012, 6.322, 5.48], [5.012, 6.322, -5.48], [-5.026, 6.322, -5.484]], "the_16_nearest_atoms_from_the_guest_by_charge_Å": {"+1": [["N", -0.58, -1.51, 1.0], ["N", -0.58, 1.51, 1.0], ["N", -0.53, 0.0, -1.9], ["N", 1.98, 0.0, 0.0], ["N", -2.88, 0.0, -0.02], ["Al", -2.46, 0.0, -1.87], ["Al", -2.49, 1.58, 0.94], ["Al", -2.49, -1.58, 0.94], ["Al", 2.52, 0.0, -1.89], ["Al", 2.58, 1.61, 0.94], ["Al", 2.58, -1.61, 0.94], ["Sc", 0.01, -3.19, -0.02], ["Sc", 0.01, 3.19, -0.02], ["Al", 0.06, -1.57, 2.77], ["Al", 0.06, 1.57, 2.78], ["Al", 0.05, 1.63, -2.78]], "0": [["N", -0.52, 1.57, 1.1], ["N", -0.52, -1.57, 1.1], ["N", -0.44, 0.0, -1.95], ["N", 2.17, 0.0, 0.03], ["N", -2.77, 0.0, 0.02], ["Al", -2.35, 0.0, -1.84], ["Al", -2.38, 1.59, 0.99], ["Al", -2.38, -1.59, 0.99], ["Sc", 0.12, -3.17, 0.04], ["Sc", 0.12, 3.17, 0.04], ["Al", 0.15, 1.62, -2.75], ["Al", 0.15, -1.62, -2.75], ["Al", 2.64, 0.0, -1.82], ["Al", 0.16, -1.58, 2.82], ["Al", 0.16, 1.58, 2.82], ["Al", 2.68, -1.58, 0.97]], "-1": [["N", -0.63, -1.42, 1.28], ["N", -0.53, 0.22, -1.95], ["N", -0.57, 1.7, 1.14], ["N", 2.17, 0.18, 0.08], ["N", -2.87, 0.15, 0.07], ["Sc", 0.05, -2.89, 0.05], ["Al", 0.08, -1.45, -2.63], ["Al", -2.41, 0.17, -1.79], ["Al", -2.46, -1.42, 1.07], ["Al", 2.58, 0.17, -1.78], ["Al", 2.61, -1.42, 1.01], ["Al", -2.42, 1.73, 1.04], ["Al", 0.09, -1.41, 2.93], ["Al", 0.08, 1.82, -2.7], ["Sc", 0.04, 3.3, 0.1], ["Al", 2.62, 1.75, 1.03]]}}}, "notes": {"on all the methods": ["Charges from +1 to −3 were calculated, in a supercell of 64 atoms whose images lie 9.8 Å apart. There, at one mean-value k-point, away from Γ, VASP relaxed 137 defect structures with PBEsol, and then, with r²SCAN, the best at each charge that the defect held. A relaxation stops, often at its first step in the second functional, once it is predicted to gain under 4 meV more in the first or 8 meV in the second (16 after its first step), and that gain is counted. One that runs out of steps may have up to 50 meV left. The size correction (after Kumagai and Oba) uses a static permittivity of 8.4 to 10.1 by axis. Of the structures in PBEsol, 44 began from random distortions on the reported site, at charges of +1, 0, −1, −2 and −3. Where PBEsol left other forms near the best there, the lowest few were relaxed in r²SCAN too. Last, two in PBEsol began from the best structure of a nearby charge. That stage, with its finds carried to nearby charges, lowered the first supercell's own state by 0.06 eV at −1. Since the first supercell's size can decide between close structures, one more of them, at a charge of −2, was relaxed in r²SCAN in a larger one too. No clearly lower state came of that. Each of three sites of Al had its own search through the charges. The numbers here are for the site Al2, on which the defect costs least in r²SCAN, to within 0.05 eV, at a charge of 0. Of the five sites that Al has, only three were calculated.", "The levels on the other sites are only for information, and are from r²SCAN's energies in the first supercell, counted from HSE06's valence-band top. On Al4 it costs 0.01 eV more in mid-gap, and has (+1/0) at 3.93 eV; (0/−1) at 4.71 eV. On Al1 it costs 0.01 eV more in mid-gap, and has (+1/0) at 3.86 eV; (0/−1) at 4.65 eV.", "Only the nearest neighbours are listed, so longer bonds may be left out.", "An element's sites are numbered in the order in which the structure lists them.", "Every value leaves out spin–orbit coupling, which in r²SCAN hardly changes the host's gap.", "The host was relaxed with its symmetry kept. On a coarser k-mesh that both codes took, VASP's gap with the supercell's PAW files differs from our DFT code's in HSE06 by −0.011 eV (−0.2%), and in DD-RSH-CAM by −0.051 eV (−0.8%). The conduction-band bottom is set by our DFT code's gap, so depths below it from VASP's cells would change by as much against VASP's own.", "DD-RSH-CAM's share of exact exchange comes from the electronic permittivity in r²SCAN, and wasn't made self-consistent. Fitted to the screening in the random-phase approximation on r²SCAN's bands, its inverse range is 1.42 Å⁻¹.", "The search can still miss a lower structure. In 91 settled defects of a random sample, twelve further random starting structures at each charge that they held lowered the least energy at some Fermi level by over 0.1 eV in 11, in r²SCAN's first supercell. The median of those falls was 0.4 eV (17% of the gap), and the largest 1.9 eV. Counting unstable charges too, 27 of 424 states fell by over 0.1 eV. This record's values include no such further random structures.", "At a charge of −1, the stage with random starts replaced the search's earlier state, for a gain of under 0.5 eV. That earlier state didn't go on to any larger supercell or hybrid, where it could be the lower. ", "To scale any error here, 0.1 eV is 1.9% of this crystal's gap in HSE06. The tests and other runs of ours that the methods' notes cite mostly used earlier builds of the programs."], "on r²SCAN": ["Aligned by the mean electrostatic potential, HSE06's valence-band top lies 0.62 eV below r²SCAN's, and its conduction-band bottom 0.05 eV above r²SCAN's, whose gap is 4.67 eV with the supercell's settings. Unless it is said below, a deep level stays put while those edges move, so its depth changes by that edge's shift.", "With r²SCAN, VASP also relaxed the states that are stable or nearly so in a larger supercell, of 128 atoms whose images lie 11.9 Å apart, and corrected them likewise. That changed their energies by −0.08 eV at +1, −0.09 eV at 0, 0.00 eV at −1 and +0.14 eV at −2. The results include those changes, while the structures and the relaxation that follows a capture are the first cell's. Any other charge takes the change of the nearest one that was repeated. Counting from the valence-band top, the first cell alone gave (+1/0) at 3.78 eV; (0/−1) at 4.63 eV.", "At a charge of +1, it has 4 N at 1.90 to 1.98 Å, where Al had 4 N at 1.87 to 1.95 Å. At a charge of 0, with one unpaired electron and 92% of the atoms' spin on one Ti, it has 4 N at 1.99 to 2.18 Å, where Al had 4 N at 1.87 to 1.95 Å. At a charge of −1, with two unpaired electrons and 78% of the atoms' spin on one Ti, it has 4 N at 2.01 to 2.18 Å, where Al had 4 N at 1.87 to 1.95 Å.", "These energies put the crystal 84 meV per atom above its competing phases of other formulas, so it is taken as level with them, which narrows the chemical potentials' range or fixes them.", "At a charge of 0 the defect can capture a hole from the valence-band top, which frees 3.76 eV. The atoms then move, by 1.2 amu^½ Å in mass-weighted distance, and give 0.80 eV to phonons, so the emission peaks at 2.96 eV. Of that relaxation, 0.23 eV is the correction for the cell's size, mostly for the ions' polarisation beyond it. The motion and its forces are only those within the cell. By the forces that set off that motion, the phonons' mean energy is 80 meV, and so the Huang–Rhys factor is 10. That makes the band 0.60 eV wide at half its height in the cold, and 0.62 eV at 300 K. The two states' parabolas cross 2.7 eV up, which is the classical barrier to capture without light. Any error in HSE06's gap passes into these energies. Stiff modes rule the phonons' mean energy, so the Huang–Rhys factor is a lower bound. This isn't the light of a transition within Ti's own d or f shells, which wasn't calculated. The hole is taken from its band's edge, though by this method it first traps itself in this crystal, by 0.40 eV, which would lower the zero-phonon line by as much. In our tests of an earlier version of this method in GaN, emission peaks were 0.15 to 0.9 eV too low, or 4 to 26% of its gap.", "Where Ti has a partly filled d or f shell, its levels are less sure, since r²SCAN misplaces such a shell.", "N₂ is taken as no richer than at 1000 K and 1 bar, and all else is at 0 K. With the Fermi level less than 2.04 eV above the valence-band top its energy is below zero, so it would form until it had pushed the Fermi level back. No growth is in equilibrium with so unstable a crystal. ", "The size correction reaches 1.8 eV in the first supercell, so the energy at a charge of −3 is less sure. HSE06 often makes so wide a gap too narrow, by a few tenths of an eV or, in the widest, by over 2 eV, so levels may lie further from one edge or both than is given, and one just inside the true gap may be missed. The edges' error also passes into the formation energies of charged states, and of those with a shallow or localised carrier.", "The chemical potentials rest on energies at 0 K in r²SCAN, by our DFT code, of the elements, the host and any competing phases, each relaxed within its symmetry and searched for lower magnetic states in small cells. Those phases were picked from lists of known and predicted crystals by earlier calculations and learned potentials' estimates, so one may have been missed. Unmeasured cells that seem to be only the host with a little of the guest weren't counted.", "The formation energy depends only on the difference between the two chemical potentials, and other pairs may give the same.", "The potentials depend on a compound of which our lists have no measured structure. If it isn't really so stable, the defect would usually cost less."], "on HSE06": ["Our DFT code then relaxed the perfect cell and five of the defect's structures in HSE06, on the same lattice. The perfect cell's atoms moved by up to 0.01 Å, which gained 0.01 eV, and the defect's structures were given the same moves beforehand. The valence-band top and the gap of 5.35 eV are HSE06's by our DFT code for the crystal's own cell, whose atoms were relaxed likewise, but on a k-mesh and with its symmetry kept. That hardly changed the gap.", "At each structure's end our DFT code searched for a lower electronic state, with the net spin free. The atoms were held in that search, so it can miss a state that is lower only once they have moved. For the states that count it found none more than 0.03 eV lower.", "With r²SCAN, VASP also relaxed the states that are stable or nearly so in a larger supercell, of 128 atoms whose images lie 11.9 Å apart, and corrected them likewise. That changed their energies by −0.08 eV at +1, −0.09 eV at 0, 0.00 eV at −1 and +0.14 eV at −2. HSE06 wasn't run in that cell, and its energies at those charges are given the same changes. Any other charge takes the change of the nearest one that was repeated.", "As the Fermi level rises through the gap, the defect's charge goes from +1 to 0, then −1. (+1/0) lies 3.47 eV above the valence-band top and 1.87 eV below the conduction-band bottom. (0/−1) lies 4.72 eV above the valence-band top and 0.63 eV below the conduction-band bottom.", "Counting from the valence-band top, the study from r²SCAN's energies, in the same gap, has (+1/0) at 3.76 eV; (0/−1) at 4.72 eV.", "At a charge of +1, it has 4 N at 1.88 to 1.97 Å, where Al had 4 N at 1.88 to 1.95 Å. At a charge of 0, with one unpaired electron and 82% of the atoms' spin on one Ti, it has 4 N at 1.97 to 2.15 Å, where Al had 4 N at 1.88 to 1.95 Å. At a charge of −1, with two unpaired electrons and 63% of the atoms' spin on one Ti, it has 4 N at 2.01 to 2.18 Å, where Al had 4 N at 1.88 to 1.95 Å.", "The defect's own relaxation in HSE06 gained 0.02 eV at +1, 0.01 eV at 0, 0.01 eV at −1, 0.02 eV at −2 and 0.03 eV at −3.", "At a charge of 0 the defect can capture a hole from the valence-band top, which frees 3.47 eV. The atoms then move, by 1.2 amu^½ Å in mass-weighted distance, and give 0.82 eV to phonons, so the emission peaks at 2.66 eV. Of that relaxation, 0.23 eV is the correction for the cell's size, mostly for the ions' polarisation beyond it. The motion and its forces are only those within the cell. By the forces that set off that motion, the phonons' mean energy is 81 meV, and so the Huang–Rhys factor is 10. That makes the band 0.61 eV wide at half its height in the cold, and 0.63 eV at 300 K. The two states' parabolas cross 2.2 eV up, which is the classical barrier to capture without light. Any error in HSE06's gap passes into these energies. Stiff modes rule the phonons' mean energy, so the Huang–Rhys factor is a lower bound. This isn't the light of a transition within Ti's own d or f shells, which wasn't calculated. This hybrid's light, as it's calculated here, wasn't checked against measurement.", "Where Ti has a partly filled d or f shell, its levels are less sure, since its starting structures and spins come from semilocal functionals, and a hybrid too can misplace such a shell.", "HSE06 often makes so wide a gap too narrow, by a few tenths of an eV or, in the widest, by over 2 eV, so levels may lie further from one edge or both than is given, and one just inside the true gap may be missed."], "on DD-RSH-CAM": ["Our DFT code then relaxed the perfect cell and five of the defect's structures in DD-RSH-CAM, on the same lattice. The perfect cell's atoms moved by up to 0.01 Å, which gained 0.01 eV, and the defect's structures were given the same moves beforehand. The valence-band top and the gap of 6.00 eV are DD-RSH-CAM's by our DFT code for the crystal's own cell, whose atoms were relaxed likewise, but on a k-mesh and with its symmetry kept. That hardly changed the gap. DD-RSH-CAM's share of exact exchange falls from 100% at short range to 22% at long range, which is the inverse of the crystal's electronic permittivity, and is half way between at 0.3 Å.", "At each structure's end our DFT code searched for a lower electronic state, with the net spin free. The atoms were held in that search, so it can miss a state that is lower only once they have moved. For the states that count it found none more than 0.03 eV lower.", "With r²SCAN, VASP also relaxed the states that are stable or nearly so in a larger supercell, of 128 atoms whose images lie 11.9 Å apart, and corrected them likewise. That changed their energies by −0.08 eV at +1, −0.09 eV at 0, 0.00 eV at −1 and +0.14 eV at −2. DD-RSH-CAM wasn't run in that cell, and its energies at those charges are given the same changes. Any other charge takes the change of the nearest one that was repeated.", "As the Fermi level rises through the gap, the defect's charge goes from +1 to 0, then −1. (+1/0) lies 3.77 eV above the valence-band top and 2.23 eV below the conduction-band bottom. (0/−1) lies 5.33 eV above the valence-band top and 0.67 eV below the conduction-band bottom.", "Counting from the valence-band top, the study from r²SCAN's energies, in HSE06's gap of 5.3 eV, has (+1/0) at 3.76 eV; (0/−1) at 4.72 eV. That puts (+1/0) 1.58 eV and (0/−1) 0.63 eV below HSE06's conduction-band bottom.", "At a charge of +1, it has 4 N at 1.88 to 1.96 Å, where Al had 4 N at 1.87 to 1.96 Å. At a charge of 0, with one unpaired electron and 86% of the atoms' spin on one Ti, it has 4 N at 1.98 to 2.15 Å, where Al had 4 N at 1.87 to 1.96 Å. At a charge of −1, with two unpaired electrons and 66% of the atoms' spin on one Ti, it has 4 N at 2.01 to 2.19 Å, where Al had 4 N at 1.87 to 1.96 Å.", "The defect's own relaxation in DD-RSH-CAM gained 0.03 eV at +1, 0.01 eV at 0, 0.02 eV at −1, 0.02 eV at −2 and 0.05 eV at −3.", "At a charge of 0 the defect can capture a hole from the valence-band top, which frees 3.77 eV. The atoms then move, by 1.2 amu^½ Å in mass-weighted distance, and give 0.94 eV to phonons, so the emission peaks at 2.83 eV. Of that relaxation, 0.24 eV is the correction for the cell's size, mostly for the ions' polarisation beyond it. The motion and its forces are only those within the cell. By the forces that set off that motion, the phonons' mean energy is 83 meV, and so the Huang–Rhys factor is 11. That makes the band 0.66 eV wide at half its height in the cold, and 0.69 eV at 300 K. The two states' parabolas cross 2.1 eV up, which is the classical barrier to capture without light. Any error in DD-RSH-CAM's gap passes into these energies. Stiff modes rule the phonons' mean energy, so the Huang–Rhys factor is a lower bound. This isn't the light of a transition within Ti's own d or f shells, which wasn't calculated. This hybrid's light, as it's calculated here, wasn't checked against measurement.", "Where Ti has a partly filled d or f shell, its levels are less sure, since its starting structures and spins come from semilocal functionals, and a hybrid too can misplace such a shell."]}, "run_times": ["HSE06 single point, with a search for lower states, in our DFT code, 2 runs (64 atoms): 76 to 113 s each on 8 vCPUs (AMD EPYC, Intel Xeon).", "HSE06 relaxation, with a search for lower states, in our DFT code, 6 runs (64 atoms): 65 to 1,364 s each on 8 vCPUs (AMD EPYC, Intel Xeon).", "HSE06 band edges of the host in our DFT code (16 atoms): 15 s on 16 vCPUs (AMD EPYC).", "HSE06 relaxation of the host's own cell in our DFT code (16 atoms): 73 s on 8 vCPUs (Intel Xeon).", "HSE06 band edges of the host in our DFT code (16 atoms): 43 s on 8 vCPUs (AMD EPYC).", "DD-RSH-CAM single point, with a search for lower states, in our DFT code, 2 runs (64 atoms): 158 to 198 s each on 8 vCPUs (AMD EPYC, Intel Xeon).", "DD-RSH-CAM relaxation, with a search for lower states, in our DFT code, 6 runs (64 atoms): 95 to 4,673 s each on 8 vCPUs (AMD EPYC, Intel Xeon).", "DD-RSH-CAM band edges of the host in our DFT code (16 atoms): 23 s on 16 vCPUs (AMD EPYC).", "DD-RSH-CAM relaxation of the host's own cell in our DFT code (16 atoms): 127 s on 8 vCPUs (Intel Xeon).", "DD-RSH-CAM band edges of the host in our DFT code (16 atoms): 192 s on 8 vCPUs (Intel Xeon).", "HSE06 single point of a reference in our DFT code, 2 runs (1 to 2 atoms): 12 to 49 s each on 8 vCPUs (AMD EPYC, Intel Xeon).", "r²SCAN single point, with a search for lower states, in our DFT code, 4 runs (64 atoms): 20 to 84 s each on 8 vCPUs (AMD EPYC, Intel Xeon).", "r²SCAN single point of a reference in our DFT code, 2 runs (1 to 2 atoms): 3 to 10 s each on 8 vCPUs (AMD EPYC).", "G₀W₀ of the host in our DFT code (16 atoms): 19 s on 16 vCPUs (AMD EPYC).", "G₀W₀ of a doped supercell in our DFT code (64 atoms): 55 s on 16 vCPUs (Intel Xeon)."]}